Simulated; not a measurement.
{"formula": "C8H16N6O6S2", "space_group": "P-1", "property": "orbital make-up of the electronic states", "method": {"name": "r²SCAN+rVV10, with Löwdin's projections of the states", "program": "our DFT code", "known_error": "In our tests on 61 crystals, our DFT code and VASP agreed within 0.05 eV on a centre and 1 point on a share nine times in ten, but another choice of orbitals often changes a share by 10 to 60% of itself, and typically moves a centre by 0.1 eV, or by 0.3 for an early metal's d and 0.7 for a metal's p."}, "notes": ["Our DFT code projects the states on free atoms' orbitals, made orthogonal by Löwdin's method, and our own script averages over energy, so counts and shares are approximate.", "A shell's centre is the mean energy of the middle 80% of its filled states, over all its element's atoms, and its marks are the means around their 10% and 90% points. Its count includes its share of the bonds, so a formally empty shell has one too.", "Energies are from the valence-band top, and states are counted down to −12 eV. A shell may have gaps between its marks, so its centre is a mean and needn't be a level. Weight in a distant band can pull a mark far out, and the centre too.", "The shares of the highest filled and the lowest empty state are means over any states that are degenerate with them. Those within 0.3 eV can differ, since a flatter band nearby can outweigh that state.", "The rest of the states lies in shells that aren't named, such as most elements' outer s, or in no orbital, as between the atoms.", "The remaining notes are on the crystal's structure and ground state.", "In a crystal of molecules, the gap in r²SCAN+rVV10 was typically 35 to 45% narrower than by G₀W₀ in our tests."], "caution": "Some of these results are doubtful; see the notes after them.", "structure": {"cell": {"a": 6.752, "b": 6.916, "c": 7.837, "alpha": 84.89, "beta": 71.75, "gamma": 85.64}, "sites": [["C", "2i", 0.0655, 0.1056, 0.1111], ["C", "2i", 0.1306, 0.851, 0.9096], ["C", "2i", 0.1969, 0.9573, 0.0216], ["C", "2i", 0.408, 0.3098, 0.6667], ["H", "2i", 0.0999, 0.3909, 0.7817], ["H", "2i", 0.152, 0.2708, 0.5895], ["H", "2i", 0.2313, 0.734, 0.8407], ["H", "2i", 0.3, 0.7676, 0.4975], ["H", "2i", 0.3493, 0.9258, 0.0382], ["H", "2i", 0.3673, 0.4147, 0.9115], ["H", "2i", 0.3752, 0.603, 0.2251], ["H", "2i", 0.4906, 0.2033, 0.4207], ["O", "2i", 0.0052, 0.7475, 0.5784], ["O", "2i", 0.1667, 0.4472, 0.1474], ["O", "2i", 0.3558, 0.1695, 0.2492], ["N", "2i", 0.2046, 0.3114, 0.6883], ["N", "2i", 0.4557, 0.7579, 0.4804], ["N", "2i", 0.473, 0.3734, 0.795], ["S", "2i", 0.1527, 0.2525, 0.2442]], "relaxed_in": "r²SCAN+rVV10", "starting_structure": "a measured one from the Crystallography Open Database"}, "values": {"filled_shells": {"C 2p": {"electrons_per_atom": 2.6, "centre_eV": -4.43, "lower_mark_eV": -9.1, "upper_mark_eV": -0.4}, "H 1s": {"electrons_per_atom": 0.5, "centre_eV": -6.69, "lower_mark_eV": -9.8, "upper_mark_eV": -3.7}, "O 2p": {"electrons_per_atom": 4.9, "centre_eV": -2.58, "lower_mark_eV": -6.4, "upper_mark_eV": -0.4}, "N 2p": {"electrons_per_atom": 4.2, "centre_eV": -4.71, "lower_mark_eV": -9.2, "upper_mark_eV": -0.2}, "S 3p": {"electrons_per_atom": 1.5, "centre_eV": -6.25, "lower_mark_eV": -10.4, "upper_mark_eV": -3.9}}, "shares_within_0.3_eV_of_the_valence_band_top_percent": {"N 2p": 51, "O 2p": 26, "C 2p": 21, "the rest": 1}, "shares_within_0.3_eV_of_the_conduction_band_bottom_percent": {"C 2p": 81, "O 2p": 7, "S 3p": 4, "the rest": 7}, "shares_of_the_highest_filled_state_percent": {"N 2p": 66, "C 2p": 24, "O 2p": 9, "the rest": 1}, "shares_of_the_lowest_empty_state_percent": {"C 2p": 79, "O 2p": 8, "S 3p": 5, "H 1s": 1, "the rest": 7}}, "ground_state": {"method": "r²SCAN+rVV10", "program": "our DFT code", "energy_above_hull_meV_per_atom": 109, "magnetic_order": "none"}, "notes_on_the_results": {"notes": ["What a shell has below the lowest energy that is counted, as in the 2s bands of N, O and F, is left out, so its count can be short. That limit may run through a band here, so the marks and centres of S 3p may depend on it."]}, "run_times": {"this_property": ["Our DFT code, r²SCAN+rVV10 single point with density of states (38 atoms, 4×4×4 k-mesh, 576-point k-mesh for the density of states): 65 s on 16 vCPUs (AMD EPYC)."]}}